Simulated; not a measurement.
{"formula": "Sr3Ag2Zn9", "space_group": "Immm", "property": "pair of antisites", "of": {"defect": "Ag and Zn on each other's sites", "charge": 0}, "method": {"name": "r²SCAN supercell, relaxed in a fixed cell", "program": "dft", "known_error": "It wasn't checked against measurement; in our tests larger cells changed it by up to 0.52 eV, and may change it by more where the two atoms aren't neighbours or leave their sites."}, "notes": ["Two nearby atoms of unlike elements, from among Ag, Sr and Zn, were exchanged in a supercell of 56 atoms that repeats every 10.2 Å, and all atoms were relaxed in the fixed cell.", "An element's sites are numbered in the order in which the structure lists them."], "structure": {"cell": {"a": 4.511, "b": 9.176, "c": 13.663}, "sites": [["Sr", "2a", 0, 0, 0], ["Sr", "4i", 0, 0, 0.2974], ["Ag", "4h", 0, 0.1985, 0.5], ["Zn", "2d", 0.5, 0, 0.5], ["Zn", "8l", 0, 0.2877, 0.1283], ["Zn", "8l", 0, 0.3522, 0.333]], "relaxed_in": "r²SCAN", "starting_structure": "a calculated one from the Alexandria database"}, "values": {"energy_to_exchange_two_nearby_atoms_eV": 0.03}, "ground_state": {"method": "r²SCAN", "program": "dft", "energy_above_hull_meV_per_atom": 49, "magnetic_order": "none"}, "notes_on_the_results": {"notes": ["The cheapest pair that stays exchanged is Ag–Zn3 (2.68 Å), whose exchange takes 0.03 eV.", "The mean distance to the atoms that were nearest to each site goes from 2.83 to 2.81 Å with Zn on Ag's site (7 Zn and 1 Ag, which end at 2.63 to 2.90 Å) and from 2.71 to 2.76 Å with Ag on Zn3's site (5 Zn, which end at 2.68 to 2.96 Å).", "A learned potential (PET-OMat) gave DFT its first guesses, and found no other low minimum by pushing the atoms around this pair, leaving aside any in which it goes back. Also relaxed: Ag–Zn2 (2.86 Å), 0.03 eV higher; Ag–Zn1 (2.90 Å), 0.04 eV higher; Sr1–Zn2 (5.51 Å), 2.09 eV higher; Ag–Sr1 (7.07 Å) from a pushed guess, 2.42 eV higher; Ag–Sr1 (7.07 Å) from its first guess, 2.44 eV higher; another Sr1–Zn2 (5.51 Å), 2.52 eV higher; Ag–Sr1 (6.79 Å), 2.53 eV higher; another Ag–Sr1 (6.79 Å), 2.53 eV higher; Sr1–Zn3 (5.58 Å), 2.56 eV higher. Part of that comparison is only on the relaxation's coarser k-points. Sr2–Zn2 (3.15 Å), Sr2–Zn3 (3.27 Å), Sr1–Zn3 (3.48 Å), Ag–Sr1 (3.57 Å) and Sr1–Zn2 (3.17 Å) don't count, since on relaxing one of the two atoms goes back to its own site. Further pairs were relaxed only with that potential, which puts Ag–Sr2 (3.31 Å), Sr2–Zn2 (3.51 Å), Sr2–Zn3 (3.18 Å) and 2 more higher, though it can misrank them."]}, "run_times": {"this_property": ["The learned potential PET-OMat, relaxations of a supercell with an antisite pair, 2 runs (56 atoms): 67 s (13 defect positions) and 73 s (6 defect positions) on 16 vCPUs.", "r²SCAN relaxation in a fixed cell, 16 runs (56 atoms, 18 k-points): from 48 s (3 steps) to 4.6 min (20 steps) on 16 vCPUs, summing to 32 min.", "r²SCAN single point, 33 runs: from 25 s (14 atoms, 588 k-points) to 7.9 min (56 atoms, 147 k-points) on 16 vCPUs, summing to 68 min.", "r²SCAN single point (14 atoms, 72 k-points): 30 s on 4 vCPUs (Intel Xeon).", "Together these used 27 vCPU-hours.", "Its runs, timed or not, include those on the perfect crystal."]}}